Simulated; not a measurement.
{"formula": "NbV4Ru5", "space_group": "P4/mmm", "property": "relaxed structure and formation energy", "method": {"name": "r²SCAN", "program": "dft", "known_error": "On magnetic metals in our tests, it missed measured formation enthalpies by 0.08 eV per atom and volumes by 2% on average. Its competing phases and elements may have used any of our builds. Put on one zero, their energies agreed within 0.13 meV per atom in nine of ten, but about one magnetic run in fifty ended in another state."}, "notes": ["A learned potential took the relaxation's first steps, and DFT finished it. No distortion of lower symmetry was looked for, except any that an order of spins or orbitals brings, so the crystal may be unstable against one.", "In our tests the cohesive energies of 22 transition metals missed by 0.4 eV per atom on average, and a compound carries its elements' errors in proportion.", "The states at the Fermi level are averaged over about 0.1 eV.", "A label such as V1 counts that element's sites, in the structure's order.", "The formation energy is relative to bcc Nb, bcc V and hcp Ru.", "Our list of phases has no other structure of this formula, so none was compared.", "r²SCAN can give a metal moments that are too large, or that the real one lacks, and can choose the wrong order."], "caution": "Some of these results are doubtful; see the notes after them.", "structure": {"cell": {"a": 2.954, "c": 15.935}, "sites": [["Nb", "1a", 0, 0, 0], ["V", "2g", 0, 0, 0.2096], ["V", "2g", 0, 0, 0.404], ["Ru", "1d", 0.5, 0.5, 0.5], ["Ru", "2h", 0.5, 0.5, 0.1258], ["Ru", "2h", 0.5, 0.5, 0.3107]], "relaxed_in": "r²SCAN", "before_relaxation": {"source": "a calculated one from the Open Quantum Materials Database", "space_group": "P4/mmm", "cell": {"a": 2.957, "c": 15.98}, "sites": [["Nb", "1a", 0, 0, 0], ["V", "2g", 0, 0, 0.2095], ["V", "2g", 0, 0, 0.4036], ["Ru", "1d", 0.5, 0.5, 0.5], ["Ru", "2h", 0.5, 0.5, 0.126], ["Ru", "2h", 0.5, 0.5, 0.3118]]}}, "values": {"formation_energy_eV_per_atom": -0.315, "energy_above_hull_meV_per_atom": 23, "cohesive_energy_eV_per_atom": 5.97, "band_gap_eV": 0.0, "states_at_fermi_level_per_eV_per_atom": 0.85, "unenhanced_sommerfeld_coefficient_mJ_per_K2_per_mol_of_atoms": 2.01, "density_g_per_cm3": 9.58, "volume_Å3_per_atom": 13.9, "magnetic_order": "antiferromagnetic", "kind_of_order_is_decided_in_this_method": false, "net_moment_μB_per_formula_unit": 0.0, "dimensions_of_bonding": 3, "is_polar": false, "nearest_neighbours_Å": {"V–Ru": 2.48, "Nb–Ru": 2.9}, "neighbours": {"Nb": "8 Ru at 2.90 Å, 4 Nb at 2.95 Å and 2 V at 3.34 Å", "V1": "8 Ru (4 at 2.48 and 4 at 2.64 Å), 5 V (4 at 2.95 and 1 at 3.10 Å) and 1 Nb at 3.34 Å", "V2": "8 Ru (4 at 2.56 and 4 at 2.59 Å) and 6 V (4 at 2.95, 1 at 3.06 and 1 at 3.10 Å)", "Ru1": "8 V at 2.59 Å and 6 Ru (4 at 2.95 and 2 at 3.02 Å)", "Ru2": "4 V at 2.48 Å, 4 Nb at 2.90 Å and 5 Ru at 2.95 Å", "Ru3": "8 V (4 at 2.56 and 4 at 2.64 Å) and 6 Ru (5 at 2.95 and 1 at 3.02 Å)"}, "lowest_mixture_of_other_formulas": [{"formula": "V5Ru3", "space_group": "Cmmm", "share_of_atoms": 0.5, "formation_energy_eV_per_atom": -0.367, "structure_is_from": "Alexandria"}, {"formula": "Nb2VRu5", "space_group": "Pbam", "share_of_atoms": 0.4, "formation_energy_eV_per_atom": -0.313, "structure_is_from": "Alexandria"}, {"formula": "V3Ru5", "space_group": "Pbam", "share_of_atoms": 0.1, "formation_energy_eV_per_atom": -0.29, "structure_is_by_analogy": true}], "energy_above_that_mixture_meV_per_atom": 23}, "notes_on_the_results": {"notes": ["The hull is built from a list of measured and predicted phases of these elements, in the same method. Most of those were relaxed by a learned potential and then loosely by DFT, which in a few left the potential's cell as it was. Where a further search of such a phase's structure and magnetic order ended lower and lowers the hull, that result counts.", "The relaxed crystal is itself among the listed phases, one from OQMD.", "The magnetic order is undecided, since the lowest states are too close to rank with confidence."]}, "run_times": {"relaxation_and_ground_state": ["The learned potential PET-OMat, first guess at the structure, which DFT may not use (10 atoms): 8 s on 4 vCPUs (AMD EPYC).", "r²SCAN single point, 11 runs (10 atoms): from 12 s (64 k-points, spin-polarised) to 48 s (507 k-points, spin-polarised, light settings) on 4 vCPUs (AMD EPYC), summing to 5.4 min.", "r²SCAN single point, 6 runs (spin-polarised): from 15 s (10 atoms, 676 k-points) to 28 s (20 atoms, 338 k-points) on 16 vCPUs (AMD EPYC), summing to 2.2 min.", "r²SCAN relaxation (10 atoms, 324 k-points, spin-polarised, 5 steps): 19 s on 16 vCPUs (AMD EPYC).", "r²SCAN single point, 17 runs (spin-polarised, light settings): from 30 s (20 atoms, 196 k-points) to 3.5 min (40 atoms, 128 k-points) on 16 vCPUs (AMD EPYC), summing to 17 min.", "r²SCAN single point with band energies (20 atoms, 338 k-points, bands at 126 k-points, spin-polarised): 76 s on 16 vCPUs (AMD EPYC).", "Together these used 6.0 vCPU-hours."]}}